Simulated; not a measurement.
{"formula": "Ca2In2O5", "space_group": "Ima2", "property": "Raman spectrum", "method": {"name": "harmonic modes at Γ, from force constants, Born charges and Raman tensors by perturbation theory in r²SCAN, with Placzek's formula for a powder's areas at 532 nm and 300 K, off resonance", "program": "The DFT code, with our own scripts for the modes, their symmetries and their areas", "known_error": "In our tests on 40 insulators, half of 110 measured Raman lines were met within 1.4%, and nine in ten within 7%; the line of largest area was the one that is measured strongest in 8 of 10 crystals (whose spectra we took from memory), and no efficiency was set against a measured one."}, "notes": ["Strongest means of largest area. Widths aren't calculated, and a narrow line may stand taller.", "Only a few kinds of bond are examined in naming a mode's motion, so it may also stretch others.", "Polar modes are given at their transverse frequencies, with only the Raman area that is scattered within about 15 cm⁻¹ of those. Their longitudinal and oblique waves scatter at other frequencies, and are left out of the lines, the total and the shares.", "Stability away from Γ wasn't calculated.", "The remaining notes are on the crystal's structure and ground state.", "The gap of an oxide of Zn, Cd, In or tetravalent Sn in r²SCAN is often half the real one."], "caution": "Some of these results are doubtful; see the notes after them.", "values": {"lines_allowed_by_symmetry": 51, "strongest_line_cm-1": 633, "strongest_line_percent_of_area": 37, "strongest_line_efficiency_1e-9_per_cm_per_sr": 160, "total_efficiency_1e-9_per_cm_per_sr": 440, "lines": [{"frequency_cm-1": 35, "symmetry": "B1", "area_percent_of_strongest": null, "kinetic_energy_and_motion": "O 71%, Ca 28%"}, {"frequency_cm-1": 103, "symmetry": "A1", "area_percent_of_strongest": 23, "kinetic_energy_and_motion": "In 58%, O 21%, Ca 21%"}, {"frequency_cm-1": 107, "symmetry": "A1", "area_percent_of_strongest": 8, "kinetic_energy_and_motion": "In 85%"}, {"frequency_cm-1": 107, "symmetry": "B2", "area_percent_of_strongest": 2, "kinetic_energy_and_motion": "In 78%"}, {"frequency_cm-1": 111, "symmetry": "A2", "area_percent_of_strongest": "<1", "kinetic_energy_and_motion": "Ca 36%, In 35%, O 29%"}, {"frequency_cm-1": 132, "symmetry": "B2", "area_percent_of_strongest": "<1", "kinetic_energy_and_motion": "In 59%, Ca 31%"}, {"frequency_cm-1": 135, "symmetry": "B1", "area_percent_of_strongest": "<1", "kinetic_energy_and_motion": "In 49%, O 27%, Ca 24%"}, {"frequency_cm-1": 144, "symmetry": "A2", "area_percent_of_strongest": 2, "kinetic_energy_and_motion": "In 75%, Ca 16%"}, {"frequency_cm-1": 147, "symmetry": "B2", "area_percent_of_strongest": "<1", "kinetic_energy_and_motion": "In 76%, Ca 20%"}, {"frequency_cm-1": 151, "symmetry": "B1", "area_percent_of_strongest": 1, "kinetic_energy_and_motion": "In 58%, Ca 32%"}, {"frequency_cm-1": 165, "symmetry": "A2", "area_percent_of_strongest": "<1", "kinetic_energy_and_motion": "Ca 72%"}, {"frequency_cm-1": 167, "symmetry": "B2", "area_percent_of_strongest": "<1", "kinetic_energy_and_motion": "Ca 60%, In 34%"}, {"frequency_cm-1": 178, "symmetry": "B1", "area_percent_of_strongest": "<1", "kinetic_energy_and_motion": "Ca 47%, In 35%, O 18%"}, {"frequency_cm-1": 192, "symmetry": "A1", "area_percent_of_strongest": 3, "kinetic_energy_and_motion": "Ca 53%, In 26%, O 20%"}, {"frequency_cm-1": 198, "symmetry": "B2", "area_percent_of_strongest": 3, "kinetic_energy_and_motion": "O 55%, Ca 27%, In 18%"}, {"frequency_cm-1": 202, "symmetry": "B1", "area_percent_of_strongest": 2, "kinetic_energy_and_motion": "Ca 55%, O 33%"}, {"frequency_cm-1": 202, "symmetry": "A2", "area_percent_of_strongest": "<1", "kinetic_energy_and_motion": "Ca 83%"}, {"frequency_cm-1": 209, "symmetry": "A1", "area_percent_of_strongest": 7, "kinetic_energy_and_motion": "Ca 58%, O 29%"}, {"frequency_cm-1": 229, "symmetry": "B2", "area_percent_of_strongest": "<1", "kinetic_energy_and_motion": "Ca 55%, O 25%, In 20%"}, {"frequency_cm-1": 234, "symmetry": "A1", "area_percent_of_strongest": 34, "kinetic_energy_and_motion": "O 76%, Ca 20%"}, {"frequency_cm-1": 235, "symmetry": "B2", "area_percent_of_strongest": 1, "kinetic_energy_and_motion": "Ca 45%, O 38%, In 17%"}, {"frequency_cm-1": 244, "symmetry": "A2", "area_percent_of_strongest": "<1", "kinetic_energy_and_motion": "O 64%, Ca 35%"}, {"frequency_cm-1": 245, "symmetry": "A1", "area_percent_of_strongest": 2, "kinetic_energy_and_motion": "O 60%, Ca 21%, In 19%"}, {"frequency_cm-1": 246, "symmetry": "B1", "area_percent_of_strongest": 1, "kinetic_energy_and_motion": "O 74%"}, {"frequency_cm-1": 260, "symmetry": "A2", "area_percent_of_strongest": "<1", "kinetic_energy_and_motion": "O 64%, In 29%"}, {"frequency_cm-1": 284, "symmetry": "A1", "area_percent_of_strongest": 3, "kinetic_energy_and_motion": "Ca 47%, O 42%"}, {"frequency_cm-1": 286, "symmetry": "B1", "area_percent_of_strongest": 2, "kinetic_energy_and_motion": "O 62%, Ca 27%"}, {"frequency_cm-1": 300, "symmetry": "B2", "area_percent_of_strongest": 1, "kinetic_energy_and_motion": "O 72%, Ca 21%"}, {"frequency_cm-1": 303, "symmetry": "A2", "area_percent_of_strongest": "<1", "kinetic_energy_and_motion": "O 56%, In 29%, Ca 15%"}, {"frequency_cm-1": 304, "symmetry": "B1", "area_percent_of_strongest": "<1", "kinetic_energy_and_motion": "Ca 47%, In 44%"}, {"frequency_cm-1": 315, "symmetry": "A1", "area_percent_of_strongest": 14, "kinetic_energy_and_motion": "O 61%, Ca 38%"}, {"frequency_cm-1": 332, "symmetry": "B2", "area_percent_of_strongest": 4, "kinetic_energy_and_motion": "O 85%"}, {"frequency_cm-1": 342, "symmetry": "A2", "area_percent_of_strongest": 4, "kinetic_energy_and_motion": "O 77%, Ca 20%"}, {"frequency_cm-1": 347, "symmetry": "A1", "area_percent_of_strongest": 15, "kinetic_energy_and_motion": "O 78%"}, {"frequency_cm-1": 355, "symmetry": "B2", "area_percent_of_strongest": 2, "kinetic_energy_and_motion": "O 88%"}, {"frequency_cm-1": 361, "symmetry": "B1", "area_percent_of_strongest": 2, "kinetic_energy_and_motion": "O 93%"}, {"frequency_cm-1": 361, "symmetry": "A2", "area_percent_of_strongest": 1, "kinetic_energy_and_motion": "O 85%"}, {"frequency_cm-1": 391, "symmetry": "A1", "area_percent_of_strongest": 12, "kinetic_energy_and_motion": "O 98%"}, {"frequency_cm-1": 407, "symmetry": "B1", "area_percent_of_strongest": "<1", "kinetic_energy_and_motion": "O 93%"}, {"frequency_cm-1": 413, "symmetry": "B2", "area_percent_of_strongest": "<1", "kinetic_energy_and_motion": "O 96%"}, {"frequency_cm-1": 434, "symmetry": "A2", "area_percent_of_strongest": 1, "kinetic_energy_and_motion": "O 97%"}, {"frequency_cm-1": 464, "symmetry": "B1", "area_percent_of_strongest": "<1", "kinetic_energy_and_motion": "O 98%; stretches In–O"}, {"frequency_cm-1": 492, "symmetry": "A1", "area_percent_of_strongest": 3, "kinetic_energy_and_motion": "O 96%; stretches In–O"}, {"frequency_cm-1": 529, "symmetry": "B2", "area_percent_of_strongest": "<1", "kinetic_energy_and_motion": "O 94%; stretches In–O"}, {"frequency_cm-1": 560, "symmetry": "A2", "area_percent_of_strongest": 6, "kinetic_energy_and_motion": "O 92%; stretches In–O"}, {"frequency_cm-1": 579, "symmetry": "A1", "area_percent_of_strongest": 1, "kinetic_energy_and_motion": "O 94%; stretches In–O"}, {"frequency_cm-1": 584, "symmetry": "B1", "area_percent_of_strongest": 2, "kinetic_energy_and_motion": "O 91%; stretches In–O"}, {"frequency_cm-1": 604, "symmetry": "B2", "area_percent_of_strongest": "<1", "kinetic_energy_and_motion": "O 97%; stretches In–O"}, {"frequency_cm-1": 621, "symmetry": "B2", "area_percent_of_strongest": "<1", "kinetic_energy_and_motion": "O 96%; stretches In–O"}, {"frequency_cm-1": 633, "symmetry": "A1", "area_percent_of_strongest": 100, "kinetic_energy_and_motion": "O 95%; stretches In–O"}, {"frequency_cm-1": 680, "symmetry": "A2", "area_percent_of_strongest": "<1", "kinetic_energy_and_motion": "O 99%; stretches In–O"}], "optical_modes_by_where_symmetry_allows_them": {"Raman": "12A2", "Raman and infrared": "13A1 + 12B1 + 14B2"}, "mean_electronic_permittivity": 3.91}, "structure": {"cell": {"a": 15.039, "b": 5.889, "c": 5.76}, "sites": [["Ca", "8c", 0.1103, 0.0164, 0], ["In", "4a", 0, 0, 0.4731], ["In", "4b", 0.25, 0.547, 0.0196], ["O", "4b", 0.25, 0.619, 0.38], ["O", "8c", 0.0335, 0.7393, 0.2292], ["O", "8c", 0.1395, 0.1137, 0.4018]], "relaxed_in": "r²SCAN", "starting_structure": "a guess, made by putting other elements into another crystal's structure, and relaxing or resizing it with learned potentials"}, "ground_state": {"method": "r²SCAN", "program": "dft", "energy_above_hull_meV_per_atom": 101, "magnetic_order": "none"}, "notes_on_the_results": {"notes": ["Its lines under 50 cm⁻¹ aren't counted among the strongest, in the shares or in the efficiencies. They lie close to the laser's own line, and their areas go nearly as the inverse square of an unsure frequency. As calculated, and in percent of the strongest line above 50 cm⁻¹, the area is 7 at 35 cm⁻¹.", "In the vibration at 633 cm⁻¹, with the largest move of an atom taken as 0.1 Å, the first-order changes of length include −0.07 to +0.10 Å for In–O (2.03 to 2.24 Å long, and changing most at 2.03) and −0.05 to +0.01 Å for Ca–O (2.29 to 2.46 Å long, and changing most at 2.29).", "For the three strongest lines above 50 cm⁻¹, the sites with at least 15% of the kinetic energy are: O3 (90%) in the A1 line at 633 cm⁻¹; O3 (44%), O2 (32%) and Ca (20%) in the A1 line at 234 cm⁻¹; In2 (48%) and Ca (21%) in the A1 line at 103 cm⁻¹. An element's sites are numbered in the structure's order.", "With a least direct gap of only 1.52 eV in r²SCAN, the Raman strengths are rough, and in our test a gap of 1.2 eV gave ZnO the wrong strongest line. They grow fast as a gap narrows, so any error in the gap shows in them, and a laser of 2.33 eV that is near the real gap, or above it, gives other strengths, by resonance.", "The remaining notes are on the crystal's structure and ground state.", "In a separate calculation of its elastic constants at 0 K, a strain lowered the structure's energy, so it came out mechanically unstable. These values are for it undistorted.", "Another structure of this formula, one from the Materials Project in space group Pnma, lies 31 meV per atom below the crystal."]}, "run_times": {"this_property": ["r²SCAN DFPT Γ-point phonons, permittivity and Born charges with their ground state (18 atoms, 64 k-points, further k-points of its own for the field's response): 2.5 min on 16 vCPUs (Intel Xeon).", "r²SCAN DFPT Raman tensors and χ⁽²⁾ with their ground state (18 atoms, 4×4×4 k-mesh, 7×7×7 k-mesh for the density and further k-points of its own for the field's response): 11 min on 16 vCPUs (Intel Xeon).", "Together these used 3.7 vCPU-hours."]}}